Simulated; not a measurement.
{"material": "A free film of rutile (P4₂/mnm) GeO2 with (100) faces, 6 layers of cations thick, in a 2×2 cell, at its crystal's own lattice, with 3 × (HF taken up) on each face of the cell", "series": ["A free film of a compound in the phase rutile (P4₂/mnm) with (100) faces, 6 layers of cations thick, in a 2×2 cell, at its crystal's own lattice, with 3 × (HF taken up) on each face of the cell. What changes is the compound.", "A free film of rutile (P4₂/mnm) GeO2 with (100) faces, 6 layers of cations thick, in a 2×2 cell, at its crystal's own lattice, with both faces ended alike. What changes is the ending."], "method": "Plane-wave PAW DFT in VASP 6.6.1, with static nuclei and a 600 eV cutoff, on a neutral periodic film of Ge24O48F6H6 with 14 Å of vacuum and a dipole correction. It was cut from the crystal's r²SCAN+rVV10 structure (indexed on a cell of 4.404, 4.404 and 2.875 Å at 90.0°, 90.0° and 90.0°), with a face of 5.749 × 8.808 Å at 90.0°. Energies are on a 3×1 k-mesh that is shifted off Γ. Levels are on a 3×2 one with Γ, which can miss a band's edge, and so are HSE06's energies, as differences from r²SCAN+rVV10's. One-shot HSE06 is HSE06's energy and levels on r²SCAN+rVV10's orbitals, without self-consistency. There is no vibrational energy, substrate or electrode. The learned potential PET-MAD, with an electrostatic term of ours, relaxed 594 arrangements of a face on 1 cut of the crystal, with the inside held, and then 48 whole films. It also relaxed 6 starts made from the forms that like films take at another thickness or strain, in a smaller cell or in a like compound. With steps from PET-MAD, r²SCAN+rVV10 relaxed 3 structures, and this is the lowest that keeps the phase. The others ended +0.00 and +0.04 eV from it. No larger cell was searched, and no other phase unless this film or a like one fell into it. Its cations were cut only as they can be in the face's smallest cell. Every atom was free, with no symmetry. The other functionals' values are single points on that structure and on its crystal's. By our own marks, a film keeps its phase if at most a twentieth of its middle layers' bonds break, as few are new, and as vectors they lie within 0.35 Å of the crystal's on average. A bond that moves by over 1.2 Å counts as broken.", "known_errors": ["We have no measured energy for this sort of ending.", "The crystals' ionisation energies in HSE06, one-shot or self-consistent, against 9 from photoemission on oxides and GaN: 7% off on average (our mark is 10%), and 3 are too large in size; the changes between them are 71% off (mark 50%), and 24 of 27 go the right way. This missed our marks.", "A search with twice the effort, from another seed, found a lower form, by over 0.02 J/m², in 3 of 34 films with an ending or moved ions that keep their phase. The largest gain was 0.09 J/m², or 8% of their mean surface energy.", "The records give the forms so found, but a film with no such start may have missed as much.", "With hydrogen on the faces, the levels depend on which of several nearly tied arrangements is lowest. In 33 of our first 94 watered films with several forms, those within 0.1 eV of each other differed by over 0.5 eV in the vacuum's step, and by up to 1.9 eV, or 30% of an ionisation energy.", "In PBEsol, Quantum ESPRESSO's energies for each area differ from VASP's by 1.1% on average, in 82 of our bare films.", "On average over the 15 of our bare GeO2 films that had both, one-shot HSE06 differs from self-consistent HSE06 by 0.5% in the energy for each area, +0.01 eV (+0.1%) in the ionisation energy and -0.02 eV (-0.6%) in the gap."], "thickness_at_the_crystal's_density_nm": 1.32, "r²SCAN+rVV10_phase": "Of the 72 bonds that its middle has as cut, it has broken 0, and it has made 0 new. As vectors they lie 0.02 Å from the crystal's. The coordination there is 6.0. So it keeps its phase.", "energies": {"about": "The film's energy over that of its crystal and the gases, for the area of its two faces, so it's their mean. The cell takes up 6 HF, as free molecules at 0 K.", "surface_energy_J_per_m2": {"r²SCAN+rVV10": 0.037, "r²SCAN": -0.105, "PBEsol": -0.12, "LDA": -0.213, "one-shot HSE06": -0.056}, "the_compound's_usual_phase": "rutile (P4₂/mnm)", "the_film's_energy_over_that_phase's_crystal_and_the_gases_meV_per_cation": {"r²SCAN+rVV10": 9.9, "r²SCAN": -27.5, "PBEsol": -31.5, "LDA": -56.2, "one-shot HSE06": -14.7}, "coverage": "5.92 × (HF taken up) per nm²", "energy_of_the_change_from_the_bare_film_eV": {"for": "each (HF taken up)", "r²SCAN+rVV10": -1.514, "r²SCAN": -1.368, "PBEsol": -1.216, "LDA": -1.668, "one-shot HSE06": -1.157, "methods_agree_on_the_sign": "yes"}}, "r²SCAN+rVV10_stress": {"about": "The film's stress beyond its crystal's, as the mean of its two faces. It's positive where a face would shrink, and x is along the cell's first axis.", "surface_stress_N_per_m": {"xx": 0.68, "yy": -0.99, "xy": 0.2}}, "levels_eV": {"the_top's_vacuum_over_the_bottom's": {"r²SCAN+rVV10": 0.53, "r²SCAN": 0.53, "PBEsol": 0.52, "LDA": 0.53}, "about_the_edges": "Against the vacuum beside each face. The film's own edges are its last filled and first empty levels, wherever in the film they lie. The crystal's edges are those of the bulk, placed by the mean potential at the middle layers' cations, so they leave out surface states and confinement.", "the_film's_own_edges": {"r²SCAN+rVV10": {"top": {"ionisation_energy": 8.53, "electron_affinity": 5.66}, "bottom": {"ionisation_energy": 8.0, "electron_affinity": 5.14}, "gap": 2.86}, "one-shot HSE06": {"top": {"ionisation_energy": 9.43, "electron_affinity": 5.35}, "bottom": {"ionisation_energy": 8.9, "electron_affinity": 4.82}, "gap": 4.08}}, "the_crystal's_edges": {"r²SCAN+rVV10": {"top": {"ionisation_energy": 8.45, "electron_affinity": 5.98}, "bottom": {"ionisation_energy": 7.92, "electron_affinity": 5.46}, "gap": 2.46}, "one-shot HSE06": {"top": {"ionisation_energy": 9.34, "electron_affinity": 5.67}, "bottom": {"ionisation_energy": 8.82, "electron_affinity": 5.14}, "gap": 3.68}}, "change_in_the_crystal's_ionisation_energy_from_the_bare_film_as_the_faces'_mean": {"r²SCAN+rVV10": -0.46, "one-shot HSE06": -0.47, "methods_agree_on_the_sign": "yes"}}, "r²SCAN+rVV10_structure": {"about": "Coordinations are Hoppe's effective ones, with their weighted bond lengths. An anion's charge is Bader's, with its hydrogens'. A face's anions are those down to 1.2 Å under its outer layer of cations.", "space_group_within_0.05_A": "P1", "its_cut_leaves_two_like_faces": true, "the_crystal": {"coordination": 6.0, "bond_A": 1.887, "bader_charge_e": 2.59, "anions": ["16 O on 3 cations at 1.89 Å, -1.30 e"]}, "layers_of_cations_from_the_top": {"coordination": [5.6, 6.0, 6.0, 6.0, 6.0, 5.6], "bond_A": [1.864, 1.885, 1.886, 1.886, 1.885, 1.864], "bader_charge_e": [2.58, 2.59, 2.59, 2.59, 2.59, 2.58]}, "spacings_between_them_A": [2.207, 2.199, 2.2, 2.2, 2.202], "their_changes_from_the_crystal's_percent": [0.2, -0.1, -0.1, -0.1, 0.0], "each_face's_anions_and_any_foreign_ones_inside": {"top": ["3 F on 1 cation at 1.78 Å, -0.74 e", "1 O on 2 cations at 1.79 Å, -1.16 e", "4 O on 3 cations at 1.89 Å, -1.29 e", "3 OH on 2 cations at 1.90 Å, -0.59 e"], "bottom": ["3 F on 1 cation at 1.78 Å, -0.74 e", "1 O on 2 cations at 1.79 Å, -1.17 e", "4 O on 3 cations at 1.89 Å, -1.29 e", "3 OH on 2 cations at 1.91 Å, -0.59 e"]}, "cell_A": [[5.749, 0.0, 0.0], [0.0, 8.808, 0.0], [0.0, 0.0, 28.1]], "fractional_positions": {"F": "0.7457 0.4126 0.7508; 0.7426 0.9064 0.7490; 0.2595 0.8980 0.7488; 0.9875 0.1436 0.2689; 0.4985 0.1467 0.2686; 0.5295 0.6558 0.2666", "H": "0.5044 0.0566 0.7491; 0.9689 0.5529 0.7418; 0.5335 0.5495 0.7397; 0.7093 0.7962 0.2795; 0.7608 0.3031 0.2714; 0.2435 0.9336 0.2492", "O": "0.5012 0.1642 0.7395; 0.0168 0.1760 0.7394; 0.9974 0.6617 0.7378; 0.5035 0.6587 0.7373; 0.4932 0.3514 0.6791; 0.0065 0.3560 0.6751; 0.0011 0.8472 0.6732; 0.5010 0.8471 0.6725; 0.7494 0.5986 0.6588; 0.7519 0.0998 0.6583; 0.2506 0.6005 0.6583; 0.2531 0.0937 0.6561; 0.7479 0.4038 0.5976; 0.2521 0.4052 0.5970; 0.2505 0.9055 0.5953; 0.7519 0.9056 0.5953; 0.0007 0.1560 0.5797; 0.5009 0.6543 0.5795; 0.5010 0.1553 0.5795; 0.0000 0.6538 0.5793; 0.0004 0.3494 0.5185; 0.5004 0.3485 0.5182; 0.5008 0.8465 0.5180; 0.0002 0.8462 0.5178; 0.7503 0.0974 0.5015; 0.2503 0.0971 0.5015; 0.7502 0.5975 0.5009; 0.2508 0.5987 0.5007; 0.7502 0.4049 0.4399; 0.2509 0.9044 0.4398; 0.2502 0.4051 0.4398; 0.7497 0.9046 0.4397; 0.4995 0.1553 0.4239; 0.9997 0.1553 0.4237; 0.9993 0.6550 0.4223; 0.5029 0.6540 0.4218; 0.9995 0.3436 0.3631; 0.9995 0.8510 0.3612; 0.4994 0.3494 0.3609; 0.5001 0.8489 0.3606; 0.2474 0.0965 0.3460; 0.7471 0.0988 0.3459; 0.2482 0.6056 0.3443; 0.7599 0.6007 0.3409; 0.7424 0.9060 0.2825; 0.2428 0.9036 0.2824; 0.7564 0.4106 0.2807; 0.2379 0.4262 0.2798", "Ge": "0.7637 0.2536 0.7092; 0.7502 0.7623 0.7058; 0.2512 0.7555 0.7052; 0.2476 0.2343 0.7021; 0.4999 0.5018 0.6283; 0.9995 0.5029 0.6274; 0.9986 0.9998 0.6264; 0.5048 0.9994 0.6260; 0.7503 0.2524 0.5490; 0.2507 0.2523 0.5489; 0.2507 0.7508 0.5488; 0.7503 0.7495 0.5484; 0.5006 0.0000 0.4710; 0.9999 0.0009 0.4705; 0.0005 0.5020 0.4703; 0.5002 0.5019 0.4701; 0.7461 0.2504 0.3931; 0.2528 0.2497 0.3928; 0.2509 0.7526 0.3918; 0.7510 0.7512 0.3911; 0.0082 0.4863 0.3173; 0.9947 0.0054 0.3146; 0.4972 0.0084 0.3141; 0.4916 0.5056 0.3093"}}, "run_times": ["a crystal's r²SCAN+rVV10 relaxation in VASP, with steps from PET-MAD (6 atoms): 347 s on 16 vCPUs (AMD EPYC).", "a search of the faces with the learned potential PET-MAD, 5 runs (18 to 84 atoms): 103 to 663 s each on 16 vCPUs (AMD EPYC, Intel Xeon).", "a film's r²SCAN+rVV10 relaxation in VASP, with steps from PET-MAD (18 atoms): 622 s on 16 vCPUs (AMD EPYC).", "a film's r²SCAN+rVV10 relaxation in VASP, with steps from PET-MAD, 3 runs (84 atoms): 999 to 1,408 s each on 32 vCPUs (Intel Xeon).", "relaxations with the learned potential PET-MAD, 3 runs (84 atoms): 29 to 36 s each on 8 vCPUs (AMD EPYC, Intel Xeon).", "a film's single points in VASP, in r²SCAN+rVV10, r²SCAN, PBEsol and the LDA, with Bader's charges by critic2 (84 atoms): 1,306 s on 32 vCPUs (Intel Xeon).", "a film's one-shot HSE06 single point in VASP, after one in r²SCAN+rVV10 (84 atoms): 2,198 s on 32 vCPUs (Intel Xeon).", "a crystal's single points in VASP, in r²SCAN+rVV10, r²SCAN, PBEsol and the LDA, with Bader's charges by critic2, 2 runs (6 to 24 atoms): 267 to 361 s each on 16 vCPUs (AMD EPYC).", "a crystal's one-shot HSE06 single point in VASP, after one in r²SCAN+rVV10, 2 runs (6 to 24 atoms): 287 to 763 s each on 16 vCPUs (AMD EPYC, Intel Xeon).", "a film's single points in VASP, in r²SCAN+rVV10, r²SCAN, PBEsol and the LDA, with Bader's charges by critic2 (18 atoms): 535 s on 16 vCPUs (Intel Xeon).", "a film's one-shot HSE06 single point in VASP, after one in r²SCAN+rVV10 (18 atoms): 430 s on 16 vCPUs (AMD EPYC).", "a film's HSE06 single point in VASP, after one in r²SCAN+rVV10 (18 atoms): 3,570 s on 32 vCPUs (Intel Xeon).", "a crystal's single points in VASP, in r²SCAN+rVV10, r²SCAN, PBEsol and the LDA, with Bader's charges by critic2 (6 atoms): 140 s on 8 vCPUs (Intel Xeon).", "a crystal's one-shot HSE06 single point in VASP, after one in r²SCAN+rVV10 (6 atoms): 509 s on 8 vCPUs (AMD EPYC).", "a crystal's HSE06 single point in VASP, after one in r²SCAN+rVV10 (6 atoms): 2,113 s on 32 vCPUs (AMD EPYC).", "a molecule's r²SCAN+rVV10 relaxation in VASP, and its single points in the other functionals (2 atoms): 496 s on 16 vCPUs (AMD EPYC)."]}